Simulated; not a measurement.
{"formula": "BaAg2Ga3", "space_group": "Cmcm", "property": "Bader charges", "method": {"name": "r²SCAN, with Bader's analysis of the density", "program": "our DFT code", "known_error": "In our tests on over 100 crystals, our DFT code's and VASP's mean charges of an element differed by 0.01 e in the median, and by about 0.3 e at most, in perchlorates, where our DFT code's match a calculation with all the electrons."}, "notes": ["A Bader charge is not an oxidation state: in a salt it's usually smaller, and in an alloy it also counts how the atoms share the space.", "Our own script averages the atoms' charges, and gives any maximum of the density on a bond between two like atoms of a non-metal or metalloid to those atoms.", "Electrons between the atoms, as in an electride, count as an atom's unless the density has a maximum there."], "structure": {"cell": {"a": 10.878, "b": 8.607, "c": 5.614}, "sites": [["Ba", "4c", 0, 0.1703, 0.25], ["Ag", "8e", 0.289, 0, 0], ["Ga", "4c", 0, 0.5818, 0.25], ["Ga", "8g", 0.1847, 0.7752, 0.25]], "relaxed_in": "r²SCAN", "starting_structure": "a calculated one from the Alexandria database"}, "values": {"mean_charges_e": {"Ba": 1.23, "Ag": -0.41, "Ga": -0.14}, "mean_basin_volumes_Å3": {"Ba": 27.9, "Ag": 21.0, "Ga": 20.5}}, "ground_state": {"method": "r²SCAN", "program": "our DFT code", "energy_above_hull_meV_per_atom": 64, "magnetic_order": "none"}, "run_times": {"this_property": ["Our DFT code, r²SCAN single point with Bader charges (12 atoms, 360 k-points): 15 s on 16 vCPUs (AMD EPYC)."]}}